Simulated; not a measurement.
{"formula": "RuP3", "space_group": "P-1", "property": "dielectric response", "method": {"name": "r²SCAN perturbation theory, at 0 K", "program": "dft", "known_error": "In our tests against measurements, in r²SCAN, electronic permittivities over 5, in transition metals' compounds, were typically 16% too high (12 crystals), and static ones from 20 to 40 were 16% off (20, mostly measured at room temperature)."}, "notes": ["In our tests on crystals that have gaps under 1.5 eV and no Pb or Bi, the electronic permittivity was up to 40% off.", "The indices and the reflectance, at normal incidence, hold well below the gap and above the vibrations, and the polarisability is by Clausius and Mossotti's relation. A single permittivity is a mean over directions, and the single index and the reflectance follow from the mean electronic permittivity. The principal indices are listed lowest first, and the birefringence is their spread.", "Tensors have x along a and y in the plane of a and b, and a Born tensor is that of the atom at its site's listed position, with a row for each direction of the field. An element's sites are numbered in the structure's order.", "The listed frequencies are harmonic, at Γ and transverse, with each degenerate set given once. Stability away from Γ wasn't calculated.", "The remaining notes are on the crystal's structure and ground state.", "The gap in r²SCAN is typically 20 to 30% too narrow, by our tests."], "caution": "Some of these results are doubtful; see the notes after them.", "structure": {"cell": {"a": 5.895, "b": 5.953, "c": 8.118, "alpha": 68.66, "beta": 70.26, "gamma": 72.78}, "sites": [["Ru", "2i", 0.2232, 0.3664, 0.0437], ["Ru", "2i", 0.2726, 0.0699, 0.6278], ["P", "2i", 0.1604, 0.7815, 0.3424], ["P", "2i", 0.1774, 0.6619, 0.7658], ["P", "2i", 0.1825, 0.0519, 0.9409], ["P", "2i", 0.3068, 0.4713, 0.5521], ["P", "2i", 0.3297, 0.0814, 0.3195], ["P", "2i", 0.3476, 0.6832, 0.0855]], "relaxed_in": "r²SCAN", "starting_structure": "a calculated one from the Materials Project"}, "values": {"static_permittivity": 20.6, "electronic_permittivity": 15.6, "ionic_permittivity": 5.05, "refractive_index": 3.95, "principal_refractive_indices": [3.825, 3.988, 4.024], "birefringence": 0.198, "reflectance_below_the_gap": 0.355, "electronic_polarisability_Å3_per_formula_unit": 12.1, "static_permittivity_tensor": [[20.2, -0.4, 0.1], [-0.4, 20.3, -0.2], [0.1, -0.2, 21.4]], "electronic_permittivity_tensor": [[15.0, 0.6, 0.1], [0.6, 15.8, -0.2], [0.1, -0.2, 16.0]], "born_charges_e": [{"site": "Ru1", "mean": -5.05, "tensor": [[-5.07, 1.02, -0.04], [0.79, -4.92, 0.73], [-0.27, 0.5, -5.15]]}, {"site": "Ru2", "mean": -5.23, "tensor": [[-5.38, -0.14, 0.23], [0, -4.75, -0.77], [0.35, -0.19, -5.54]]}, {"site": "P1", "mean": 0.81, "tensor": [[0.7, -0.3, -0.02], [-0.24, 0.66, 0.28], [0.25, -0.08, 1.06]]}, {"site": "P2", "mean": 2.53, "tensor": [[2.5, -0.29, -0.06], [-0.12, 2.63, 0.01], [0.31, 0.29, 2.45]]}, {"site": "P3", "mean": 1.46, "tensor": [[1.45, -0.16, -0.31], [-0.31, 1.31, -0.11], [-0.12, -0.29, 1.62]]}, {"site": "P4", "mean": 0.94, "tensor": [[0.95, 0.46, 0.08], [0.1, 1.06, 0], [0.03, -0.17, 0.82]]}, {"site": "P5", "mean": 2.88, "tensor": [[3.16, -0.13, 0.1], [0.14, 2.52, 0.04], [-0.24, 0.01, 2.96]]}, {"site": "P6", "mean": 1.65, "tensor": [[1.68, -0.45, 0.02], [-0.36, 1.48, -0.18], [-0.32, -0.07, 1.8]]}], "infrared_active_frequencies_cm-1": [160, 179, 210, 239, 248, 249, 267, 281, 288, 311, 322, 327, 363, 379, 402, 426, 453, 460, 467, 494, 508], "permittivity_that_each_adds": [0.04, 0.01, 0.04, 0.18, 0.09, 0.46, 0.34, 0.48, 0.52, 1.17, 0.53, 0.39, 0.09, 0.34, 0.04, 0.15, 0.03, 0.07, 0.07, 0.02, 0.01], "other_optical_frequencies_cm-1": [157, 179, 202, 223, 227, 247, 252, 275, 289, 296, 311, 320, 322, 354, 373, 383, 432, 446, 455, 467, 475, 484, 520, 525], "highest_polar_longitudinal_frequency_cm-1": 508}, "ground_state": {"method": "r²SCAN", "program": "dft", "energy_above_hull_meV_per_atom": 0, "magnetic_order": "none"}, "notes_on_the_results": {"notes": ["The k-mesh may be coarse for the vibrations. It wasn't refined further, since a small error in their forces would change the static permittivity by under 4%.", "The least direct gap is only 1.34 eV in r²SCAN, whose gaps are usually too narrow, so the electronic permittivity and the figures that follow from it may be too large. In our tests r²SCAN's ε∞ was 7% above measurement in GaAs, but 29% in Cu₂O, whose band edge has d states.", "Of the 5.05 that the ions add to the mean permittivity, 1.17 comes from the vibration at 311 cm⁻¹ (kinetic energy 73% P and 27% Ru), 0.53 from that at 322 cm⁻¹ (81% P and 19% Ru) and 0.52 from that at 288 cm⁻¹ (73% P and 27% Ru). The lowest vibration that adds 0.1 or more is at 239 cm⁻¹ (84% P and 16% Ru), and adds 0.18. The polar vibrations' mean frequency, weighted by what each adds and taken over inverse squares, is 301 cm⁻¹.", "The lowest optical vibration's kinetic energy is 64% Ru and 36% P, and the highest one's 99% P.", "The structure's symmetry forbids piezoelectricity."]}, "run_times": {"this_property": ["r²SCAN DFPT Γ-point phonons, permittivity and Born charges with their ground state (16 atoms, 112 k-points, further k-points of its own for the field's response): 2.4 min on 16 vCPUs (AMD EPYC)."]}}